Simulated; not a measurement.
{"formula": "CeBr3Cl", "space_group": "Imma", "property": "effective masses", "method": {"name": "r²SCAN+rVV10 without spin–orbit coupling or phonons, as the bare bands' conductivity masses, averaged over each edge's carriers at 300 K", "program": "The DFT code and BoltzTraP2 26.3.1"}, "notes": ["A carrier's mass is the harmonic mean over directions.", "The distance to the next band is the least at one k-point, among the states within 0.1 eV of the edge.", "Values are capped at 50 mₑ. A heavier mass is only rough, and the interpolation's noise can make it far too light.", "Coordinates of k are in the reciprocal axes of the conventional cell."], "caution": "Some of these results are doubtful; see the notes after them.", "values": {"electron_mass_mₑ": 13, "electron_masses_by_direction_mₑ": {"along a": 4.3, "along c": "over 50", "along b": "over 50"}, "electron_density_of_states_mass_mₑ": 27, "effective_density_of_conduction_states_at_300_K_per_cm3": 3.6e+21, "conduction_bottom_at": "Γ", "distance_to_the_next_conduction_band_eV": 0.0, "hole_mass_mₑ": 1.5, "hole_masses_by_direction_mₑ": {"along b": 1.4, "along a": 1.5, "along c": 1.6}, "hole_density_of_states_mass_mₑ": 1.4, "effective_density_of_valence_states_at_300_K_per_cm3": 4.2e+19, "valence_top_at": "Γ", "distance_to_the_next_valence_band_eV": 0.34}, "structure": {"cell": {"a": 8.549, "b": 9.187, "c": 8.528}, "sites": [["Ce", "4c", 0.25, 0.25, 0.25], ["Br", "4e", 0, 0.25, 0.0272], ["Br", "8g", 0.25, 0.5409, 0.25], ["Cl", "4e", 0, 0.25, 0.4481]], "relaxed_in": "r²SCAN+rVV10", "starting_structure": "a calculated one from the Alexandria database"}, "ground_state": {"method": "r²SCAN+rVV10", "program": "dft", "energy_above_hull_meV_per_atom": 78, "magnetic_order": "none"}, "notes_on_the_results": {"notes": ["Electrons, whose edge lies at Γ: 4.34 mₑ along a, 390 along c and 440 along b, with a harmonic mean of 12.8. Their density-of-states mass, with all bands and valleys, is 27.4 mₑ. At the edge's own wavevector, the next band lies 0.01 eV higher. Among the states within 0.1 eV of the edge, that vertical distance falls to zero.", "HSE06 puts the conduction bottom at zone-boundary point k = (0, 1, 0), so the electrons' masses may differ from these.", "The gap of these bands, 0.88 eV, is well under HSE06's with spin–orbit coupling, 1.83, so their edges may be other states than the real ones, or have other shapes.", "The conduction band may be cerium's 4f, which r²SCAN misplaces.", "The remaining notes are on the crystal's structure and ground state.", "At its size, the gap in r²SCAN+rVV10 is typically 20 to 40% too narrow, by our tests, and can be under half the real one."], "on_the_method": {"known_error": "We have no test on bands as narrow as its electrons', whose masses depend strongly on the functional, and whose real carriers often hop as small polarons."}}, "run_times": {"this_property": ["r²SCAN+rVV10 single point with band energies, 5 runs (10 atoms, 4×4×4 k-mesh): from 7 s (bands at 38 k-points) to 14 s (bands at 320 k-points) on 16 vCPUs, summing to 55 s.", "BoltzTraP2, band interpolation and Boltzmann transport (10 atoms, 16 bands, 436 irreducible k-points): 10 s on 4 vCPUs (AMD EPYC).", "Together these used 15 vCPU-minutes."]}}